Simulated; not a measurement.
{"material": "amorphous Al₀.₇Ga₀.₃O₁.₅ on GaN", "family": "amorphous insulators on GaN and silicon carbide", "design": {"channel": "GaN", "host": "Al", "guest": "Ga", "share": 0.3, "nitrogen": 0}, "what": "one periodic stack of amorphous Al₀.₇Ga₀.₃O₁.₅ and GaN(0001), with two interfaces", "formula": "Al35Ga135H18N120O84", "method": "Quenched from the melt with the learned potential PET-MAD, and partly relaxed in r²SCAN with the channel's inner planes held. The barriers use this stack's line-up, HSE06 edges for the channel, and dielectric-dependent PBE0 edges for the vibrating glass. The channel is two mirrored halves, whose backs are capped with hydrogen and face each other across a gap.", "check_against_measurements": {"summary": "Barriers for holes were compared with 18 photoemission values from three groups, mostly of simple oxides on GaN. A change of insulator within one group's values was 0.63 eV off, against 1.03 eV for predicting no change, but among the metal oxides alone it was hardly better than predicting no change. Barriers for electrons failed the same check (1.6 eV off, no better than no change), and oxynitrides, the interface's own dipole and the other properties are unchecked.", "properties": {"barrier for holes": {"bar": "missed, with an error in a change of 0.63 eV, where 0.5 was allowed and predicting no change gives 1.03", "least_change_taken_as_resolved": "0.65 eV"}}, "failed": {"barrier for electrons": "an error in a change of 1.63 eV, against a bar of 0.50 and 1.60 for predicting no change"}}, "known_limit": "Against 12 measured cases on GaN and SiC, ten of this method's conduction edges were within about 0.8 eV, as often high as low. MgO's was about 3 eV too low, and that of an oxide of Al and Ti 1.5 eV too high. So a change in the barrier for electrons between insulators was no better than predicting none.", "caveats": ["By our own rule, a cell is partly crystallised if its cations' strongest Bragg peak is over half a perfect crystal's. Glassy ones have 0.15 to 0.4 of it, and some lie between.", "The hybrid's gaps of these glasses can miss those of real films by about 2 eV either way. Silica's is 9.9 eV against a measured 8.9 (Afanas'ev and Stesmans, 2000), and MgO's barriers on GaN are 2.3 eV for holes and 0.1 for electrons, against a measured 1.2 and 2.8 (Supardan and colleagues, 2019)."], "against_photoemission": "This very pair wasn't compared. In the check's Al₂O₃ on GaN, the insulator's conduction edge over the channel's valence edge is 0.13 eV above the median of 3 series of measurements (whose values span 0.8 eV), and the barrier for holes is within 0.1 eV of the median of 2 series of measurements (whose values span 0.8 eV). This design may miss by another amount.", "quench_ps": 13.8, "partly_crystallised": false, "strongest_bragg_peak_of_the_cations": 0.199, "barriers_ev": {"electrons": 0.834, "holes": 2.22}, "r2scan_gap_at_one_k_point_ev": 2.427, "largest_force_left_ev_angstrom": 0.11, "structure_from_learned_potential": {"lattice_angstrom": [[9.567, 5.524, 0.0], [-9.567, 5.524, 0.0], [0.0, 0.0, 45.315]], "sites_fractional": [["Ga", 0.0047, 0.5027, 0.6176], ["Ga", 0.1716, 0.8314, 0.6183], ["Ga", 0.0116, 0.0071, 0.6196], ["Ga", 0.1718, 0.3391, 0.6161], ["Ga", 0.3361, 0.6666, 0.6207], ["Ga", 0.34, 0.1741, 0.6183], ["Ga", 0.5133, 0.5096, 0.6184], ["Ga", 0.6787, 0.8371, 0.6205], ["Ga", 0.5041, 0.0028, 0.6215], ["Ga", 0.6723, 0.3366, 0.62], ["Ga", 0.8478, 0.674, 0.6208], ["Ga", 0.8384, 0.1671, 0.6175], ["N", 0.1732, 0.6671, 0.6038], ["N", 0.3372, 0.0037, 0.6058], ["N", 0.174, 0.1716, 0.6042], ["N", 0.3436, 0.5054, 0.6051], ["N", 0.5071, 0.8351, 0.6076], ["N", 0.5066, 0.3387, 0.6049], ["N", 0.6795, 0.6733, 0.6049], ["N", 0.8417, 0.0017, 0.6048], ["N", 0.6706, 0.1687, 0.6057], ["N", 0.8374, 0.5036, 0.6054], ["N", 0.0088, 0.8401, 0.6051], ["N", 0.0027, 0.3357, 0.6034], ["Ga", 0.1678, 0.6666, 0.5615], ["Ga", 0.3339, 0.0003, 0.5624], ["Ga", 0.1672, 0.1665, 0.5614], ["Ga", 0.3354, 0.5017, 0.5619], ["Ga", 0.501, 0.8335, 0.5632], ["Ga", 0.501, 0.3342, 0.5619], ["Ga", 0.6689, 0.668, 0.5622], ["Ga", 0.8342, 0.9995, 0.5619], ["Ga", 0.6666, 0.1668, 0.5624], ["Ga", 0.8333, 0.5007, 0.5622], ["Ga", 0.0006, 0.834, 0.5621], ["Ga", 0.9998, 0.3336, 0.5611], ["N", 0.0, 0.5, 0.5477], ["N", 0.1667, 0.8333, 0.5477], ["N", 0.0, 0.0, 0.5477], ["N", 0.1667, 0.3333, 0.5477], ["N", 0.3333, 0.6667, 0.5477], ["N", 0.3333, 0.1667, 0.5477], ["N", 0.5, 0.5, 0.5477], ["N", 0.6667, 0.8333, 0.5477], ["N", 0.5, 0.0, 0.5477], ["N", 0.6667, 0.3333, 0.5477], ["N", 0.8333, 0.6667, 0.5477], ["N", 0.8333, 0.1667, 0.5477], ["Ga", 0.0, 0.5, 0.5045], ["Ga", 0.1667, 0.8333, 0.5045], ["Ga", 0.0, 0.0, 0.5045], ["Ga", 0.1667, 0.3333, 0.5045], ["Ga", 0.3333, 0.6667, 0.5045], ["Ga", 0.3333, 0.1667, 0.5045], ["Ga", 0.5, 0.5, 0.5045], ["Ga", 0.6667, 0.8333, 0.5045], ["Ga", 0.5, 0.0, 0.5045], ["Ga", 0.6667, 0.3333, 0.5045], ["Ga", 0.8333, 0.6667, 0.5045], ["Ga", 0.8333, 0.1667, 0.5045], ["N", 0.1667, 0.6667, 0.4904], ["N", 0.3333, 1.0, 0.4904], ["N", 0.1667, 0.1667, 0.4904], ["N", 0.3333, 0.5, 0.4904], ["N", 0.5, 0.8333, 0.4904], ["N", 0.5, 0.3333, 0.4904], ["N", 0.6667, 0.6667, 0.4904], ["N", 0.8333, 1.0, 0.4904], ["N", 0.6667, 0.1667, 0.4904], ["N", 0.8333, 0.5, 0.4904], ["N", 0.0, 0.8333, 0.4904], ["N", 1.0, 0.3333, 0.4904], ["Ga", 0.1667, 0.6667, 0.4472], ["Ga", 0.3333, 1.0, 0.4472], ["Ga", 0.1667, 0.1667, 0.4472], ["Ga", 0.3333, 0.5, 0.4472], ["Ga", 0.5, 0.8333, 0.4472], ["Ga", 0.5, 0.3333, 0.4472], ["Ga", 0.6667, 0.6667, 0.4472], ["Ga", 0.8333, 1.0, 0.4472], ["Ga", 0.6667, 0.1667, 0.4472], ["Ga", 0.8333, 0.5, 0.4472], ["Ga", 0.0, 0.8333, 0.4472], ["Ga", 1.0, 0.3333, 0.4472], ["N", 0.0, 0.5, 0.4331], ["N", 0.1667, 0.8333, 0.4331], ["N", 0.0, 0.0, 0.4331], ["N", 0.1667, 0.3333, 0.4331], ["N", 0.3333, 0.6667, 0.4331], ["N", 0.3333, 0.1667, 0.4331], ["N", 0.5, 0.5, 0.4331], ["N", 0.6667, 0.8333, 0.4331], ["N", 0.5, 0.0, 0.4331], ["N", 0.6667, 0.3333, 0.4331], ["N", 0.8333, 0.6667, 0.4331], ["N", 0.8333, 0.1667, 0.4331], ["Ga", 0.0, 0.5, 0.3899], ["Ga", 0.1667, 0.8333, 0.3899], ["Ga", 0.0, 0.0, 0.3899], ["Ga", 0.1667, 0.3333, 0.3899], ["Ga", 0.3333, 0.6667, 0.3899], ["Ga", 0.3333, 0.1667, 0.3899], ["Ga", 0.5, 0.5, 0.3899], ["Ga", 0.6667, 0.8333, 0.3899], ["Ga", 0.5, 0.0, 0.3899], ["Ga", 0.6667, 0.3333, 0.3899], ["Ga", 0.8333, 0.6667, 0.3899], ["Ga", 0.8333, 0.1667, 0.3899], ["N", 0.1667, 0.6667, 0.3758], ["N", 0.3333, 1.0, 0.3758], ["N", 0.1667, 0.1667, 0.3758], ["N", 0.3333, 0.5, 0.3758], ["N", 0.5, 0.8333, 0.3758], ["N", 0.5, 0.3333, 0.3758], ["N", 0.6667, 0.6667, 0.3758], ["N", 0.8333, 1.0, 0.3758], ["N", 0.6667, 0.1667, 0.3758], ["N", 0.8333, 0.5, 0.3758], ["N", 0.0, 0.8333, 0.3758], ["N", 1.0, 0.3333, 0.3758], ["H", 0.3333, 1.0, 0.3533], ["H", 0.1667, 0.1667, 0.3533], ["H", 0.3333, 0.5, 0.3533], ["H", 0.5, 0.8333, 0.3533], ["H", 0.6667, 0.6667, 0.3533], ["H", 0.6667, 0.1667, 0.3533], ["H", 0.8333, 0.5, 0.3533], ["H", 0.0, 0.8333, 0.3533], ["H", 1.0, 0.3333, 0.3533], ["Ga", 0.9988, 0.4943, 0.0008], ["Ga", 0.1637, 0.8302, 0.9995], ["Ga", 0.9984, 0.9984, 0.0024], ["Ga", 0.1651, 0.3281, 0.0034], ["Ga", 0.3272, 0.6581, 0.0001], ["Ga", 0.3303, 0.1611, 0.9992], ["Ga", 0.5003, 0.4969, 0.9942], ["Ga", 0.664, 0.8233, 0.0], ["Ga", 0.4927, 0.9886, 0.9975], ["Ga", 0.6646, 0.3284, 0.0006], ["Ga", 0.8331, 0.6619, 0.0008], ["Ga", 0.8284, 0.16, 0.0032], ["N", 0.1631, 0.6633, 0.0145], ["N", 0.3305, 0.995, 0.0137], ["N", 0.1653, 0.1624, 0.0159], ["N", 0.3364, 0.4966, 0.0132], ["N", 0.4974, 0.8242, 0.0134], ["N", 0.4981, 0.332, 0.0122], ["N", 0.6628, 0.6572, 0.0136], ["N", 0.828, 0.9925, 0.0152], ["N", 0.6582, 0.1573, 0.0141], ["N", 0.8329, 0.495, 0.0146], ["N", 0.9995, 0.8313, 0.0142], ["N", 0.9969, 0.3271, 0.0158], ["Ga", 0.1664, 0.6667, 0.0573], ["Ga", 0.3333, 0.9995, 0.0566], ["Ga", 0.1672, 0.166, 0.0581], ["Ga", 0.3357, 0.5006, 0.0567], ["Ga", 0.5, 0.8327, 0.0566], ["Ga", 0.4995, 0.3342, 0.056], ["Ga", 0.6652, 0.6646, 0.0566], ["Ga", 0.8324, 0.9986, 0.0579], ["Ga", 0.6644, 0.1649, 0.0571], ["Ga", 0.8334, 0.4993, 0.0573], ["Ga", 0.0004, 0.8329, 0.0574], ["Ga", 0.9997, 0.3329, 0.0582], ["N", 0.0, 0.5, 0.0714], ["N", 0.1667, 0.8333, 0.0714], ["N", 0.0, 0.0, 0.0714], ["N", 0.1667, 0.3333, 0.0714], ["N", 0.3333, 0.6667, 0.0714], ["N", 0.3333, 0.1667, 0.0714], ["N", 0.5, 0.5, 0.0714], ["N", 0.6667, 0.8333, 0.0714], ["N", 0.5, 0.0, 0.0714], ["N", 0.6667, 0.3333, 0.0714], ["N", 0.8333, 0.6667, 0.0714], ["N", 0.8333, 0.1667, 0.0714], ["Ga", 0.0, 0.5, 0.1146], ["Ga", 0.1667, 0.8333, 0.1146], ["Ga", 0.0, 0.0, 0.1146], ["Ga", 0.1667, 0.3333, 0.1146], ["Ga", 0.3333, 0.6667, 0.1146], ["Ga", 0.3333, 0.1667, 0.1146], ["Ga", 0.5, 0.5, 0.1146], ["Ga", 0.6667, 0.8333, 0.1146], ["Ga", 0.5, 0.0, 0.1146], ["Ga", 0.6667, 0.3333, 0.1146], ["Ga", 0.8333, 0.6667, 0.1146], ["Ga", 0.8333, 0.1667, 0.1146], ["N", 0.1667, 0.6667, 0.1288], ["N", 0.3333, 1.0, 0.1288], ["N", 0.1667, 0.1667, 0.1288], ["N", 0.3333, 0.5, 0.1288], ["N", 0.5, 0.8333, 0.1288], ["N", 0.5, 0.3333, 0.1288], ["N", 0.6667, 0.6667, 0.1288], ["N", 0.8333, 1.0, 0.1288], ["N", 0.6667, 0.1667, 0.1288], ["N", 0.8333, 0.5, 0.1288], ["N", 0.0, 0.8333, 0.1288], ["N", 1.0, 0.3333, 0.1288], ["Ga", 0.1667, 0.6667, 0.1719], ["Ga", 0.3333, 1.0, 0.1719], ["Ga", 0.1667, 0.1667, 0.1719], ["Ga", 0.3333, 0.5, 0.1719], ["Ga", 0.5, 0.8333, 0.1719], ["Ga", 0.5, 0.3333, 0.1719], ["Ga", 0.6667, 0.6667, 0.1719], ["Ga", 0.8333, 1.0, 0.1719], ["Ga", 0.6667, 0.1667, 0.1719], ["Ga", 0.8333, 0.5, 0.1719], ["Ga", 0.0, 0.8333, 0.1719], ["Ga", 1.0, 0.3333, 0.1719], ["N", 0.0, 0.5, 0.1861], ["N", 0.1667, 0.8333, 0.1861], ["N", 0.0, 0.0, 0.1861], ["N", 0.1667, 0.3333, 0.1861], ["N", 0.3333, 0.6667, 0.1861], ["N", 0.3333, 0.1667, 0.1861], ["N", 0.5, 0.5, 0.1861], ["N", 0.6667, 0.8333, 0.1861], ["N", 0.5, 0.0, 0.1861], ["N", 0.6667, 0.3333, 0.1861], ["N", 0.8333, 0.6667, 0.1861], ["N", 0.8333, 0.1667, 0.1861], ["Ga", 0.0, 0.5, 0.2293], ["Ga", 0.1667, 0.8333, 0.2293], ["Ga", 0.0, 0.0, 0.2293], ["Ga", 0.1667, 0.3333, 0.2293], ["Ga", 0.3333, 0.6667, 0.2293], ["Ga", 0.3333, 0.1667, 0.2293], ["Ga", 0.5, 0.5, 0.2293], ["Ga", 0.6667, 0.8333, 0.2293], ["Ga", 0.5, 0.0, 0.2293], ["Ga", 0.6667, 0.3333, 0.2293], ["Ga", 0.8333, 0.6667, 0.2293], ["Ga", 0.8333, 0.1667, 0.2293], ["N", 0.1667, 0.6667, 0.2434], ["N", 0.3333, 1.0, 0.2434], ["N", 0.1667, 0.1667, 0.2434], ["N", 0.3333, 0.5, 0.2434], ["N", 0.5, 0.8333, 0.2434], ["N", 0.5, 0.3333, 0.2434], ["N", 0.6667, 0.6667, 0.2434], ["N", 0.8333, 1.0, 0.2434], ["N", 0.6667, 0.1667, 0.2434], ["N", 0.8333, 0.5, 0.2434], ["N", 0.0, 0.8333, 0.2434], ["N", 1.0, 0.3333, 0.2434], ["H", 0.3333, 1.0, 0.2659], ["H", 0.1667, 0.1667, 0.2659], ["H", 0.3333, 0.5, 0.2659], ["H", 0.5, 0.8333, 0.2659], ["H", 0.6667, 0.6667, 0.2659], ["H", 0.6667, 0.1667, 0.2659], ["H", 0.8333, 0.5, 0.2659], ["H", 0.0, 0.8333, 0.2659], ["H", 1.0, 0.3333, 0.2659], ["Al", 0.9547, 0.8239, 0.7482], ["Ga", 0.3325, 0.5402, 0.6925], ["Al", 0.8381, 0.4828, 0.7693], ["O", 0.7037, 0.5321, 0.9132], ["O", 0.9582, 0.8559, 0.7106], ["O", 0.3559, 0.3819, 0.6976], ["O", 0.6713, 0.486, 0.7035], ["O", 0.3401, 0.2153, 0.7583], ["O", 0.2112, 0.6001, 0.8079], ["O", 0.6092, 0.631, 0.8266], ["O", 0.8907, 0.2196, 0.8677], ["O", 0.5557, 0.5367, 0.6593], ["O", 0.2422, 0.9727, 0.7026], ["Al", 0.4986, 0.4519, 0.833], ["Al", 0.717, 0.6798, 0.6771], ["Al", 0.5692, 0.6873, 0.8638], ["Al", 0.1428, 0.0684, 0.883], ["O", 0.4391, 0.079, 0.8705], ["O", 0.0024, 0.4903, 0.6583], ["O", 0.2945, 0.8532, 0.8446], ["Ga", 0.7502, 0.062, 0.8478], ["O", 0.4334, 0.7052, 0.7114], ["Al", 0.3449, 0.7451, 0.8274], ["Ga", 0.9262, 0.4032, 0.8879], ["Al", 0.3042, 0.7926, 0.9451], ["O", 0.8404, 0.6698, 0.9608], ["O", 0.2747, 0.6296, 0.9597], ["O", 0.8413, 0.0549, 0.8125], ["Al", 0.4642, 0.893, 0.7681], ["O", 0.2195, 0.4318, 0.7595], ["O", 0.2959, 0.6348, 0.6606], ["O", 0.295, 0.4996, 0.9129], ["O", 0.1288, 0.0899, 0.8012], ["O", 0.6434, 0.3355, 0.6601], ["Al", 0.6385, 0.3607, 0.9259], ["Al", 0.8063, 0.0217, 0.7479], ["Ga", 0.3981, 0.0722, 0.6808], ["O", 0.1581, 0.3377, 0.6562], ["O", 0.8734, 0.8039, 0.9155], ["O", 0.6906, 0.3244, 0.9606], ["O", 0.3777, 0.0826, 0.8049], ["Al", 0.4647, 0.4913, 0.9105], ["O", 0.1721, 0.3262, 0.9623], ["O", 0.8162, 0.1448, 0.9616], ["O", 0.294, 0.7526, 0.7574], ["O", 0.4899, 0.0049, 0.6613], ["Al", 0.6689, 0.5723, 0.7364], ["O", 0.1524, 0.8036, 0.9574], ["O", 0.7267, 0.8395, 0.6608], ["O", 0.5257, 0.5031, 0.7584], ["O", 0.7598, 0.9839, 0.7105], ["Al", 0.8363, 0.5974, 0.8861], ["Ga", 0.7899, 0.6584, 0.8227], ["O", 0.1379, 0.8994, 0.7597], ["O", 0.8381, 0.634, 0.7531], ["O", 0.9325, 0.8007, 0.8049], ["O", 0.8898, 0.9344, 0.7621], ["O", 0.424, 0.0102, 0.7489], ["O", 0.4491, 0.9337, 0.9595], ["O", 0.0404, 0.034, 0.6617], ["O", 0.2705, 0.1933, 0.8582], ["O", 0.6777, 0.7084, 0.7143], ["Al", 0.8357, 0.8798, 0.884], ["O", 0.115, 0.5115, 0.8689], ["O", 0.1148, 0.7167, 0.7099], ["O", 0.8337, 0.017, 0.9101], ["O", 0.1447, 0.4863, 0.704], ["O", 0.565, 0.3397, 0.843], ["Ga", 0.5022, 0.208, 0.7475], ["Al", 0.2826, 0.6121, 0.887], ["Al", 0.19, 0.5754, 0.768], ["Ga", 0.722, 0.3453, 0.6981], ["O", 0.7045, 0.8287, 0.9597], ["O", 0.2994, 0.1558, 0.9602], ["Al", 0.5087, 0.3743, 0.6801], ["Ga", 0.9951, 0.329, 0.6754], ["Ga", 0.187, 0.2192, 0.681], ["O", 0.4727, 0.8877, 0.807], ["O", 0.0939, 0.2988, 0.8199], ["O", 0.4031, 0.6828, 0.8569], ["Al", 0.2104, 0.2339, 0.8249], ["O", 0.9819, 0.6179, 0.9063], ["O", 0.8186, 0.715, 0.8628], ["O", 0.3597, 0.3708, 0.8078], ["O", 0.5319, 0.5268, 0.9525], ["O", 0.1485, 0.7855, 0.6575], ["O", 0.0361, 0.2064, 0.7053], ["Al", 0.062, 0.8259, 0.6864], ["O", 0.0049, 0.4871, 0.7613], ["O", 0.7765, 0.4948, 0.8061], ["Al", 0.6044, 0.8166, 0.7182], ["Ga", 0.9371, 0.9628, 0.8025], ["O", 0.8723, 0.698, 0.6616], ["Al", 0.248, 0.0562, 0.7803], ["Al", 0.2396, 0.8604, 0.7335], ["O", 0.1622, 0.936, 0.8981], ["Al", 0.1617, 0.1705, 0.948], ["O", 0.4569, 0.4826, 0.869], ["Al", 0.7047, 0.6805, 0.9368], ["Al", 0.8291, 0.9974, 0.9479], ["Al", 0.4453, 0.2417, 0.8722], ["Al", 0.1556, 0.4546, 0.9424], ["O", 0.003, 0.3311, 0.9171], ["O", 0.8965, 0.3525, 0.8151], ["O", 0.6476, 0.1457, 0.8334], ["O", 0.6959, 0.8802, 0.861], ["O", 0.1305, 0.1772, 0.9101], ["Al", 0.4529, 0.0273, 0.8307], ["O", 0.5159, 0.2251, 0.7061], ["O", 0.8591, 0.1592, 0.6578], ["Ga", 0.9943, 0.7477, 0.9339], ["O", 0.9967, 0.0325, 0.9617], ["Ga", 0.874, 0.0165, 0.6786], ["Ga", 0.2921, 0.9032, 0.8829], ["Ga", 0.079, 0.4538, 0.831], ["Al", 0.8414, 0.304, 0.9451], ["Al", 0.9734, 0.1723, 0.8956], ["O", 0.591, 0.6818, 0.904], ["O", 0.8329, 0.4627, 0.8621], ["O", 0.6883, 0.334, 0.754], ["Al", 0.1458, 0.6332, 0.6787], ["O", 0.8685, 0.3228, 0.7067], ["O", 0.9842, 0.0268, 0.8667], ["Al", 0.9327, 0.2279, 0.7992], ["O", 0.3488, 0.2022, 0.6609], ["O", 0.618, 0.903, 0.7542], ["O", 0.9956, 0.4501, 0.9611], ["O", 0.9089, 0.1971, 0.761], ["O", 0.7597, 0.31, 0.9114], ["Ga", 0.0239, 0.3468, 0.7334], ["Al", 0.7345, 0.3483, 0.8321], ["O", 0.4725, 0.3113, 0.9083], ["O", 0.3008, 0.7663, 0.9059], ["Al", 0.3563, 0.3864, 0.767]]}, "structure_after_r2scan": {"lattice_angstrom": [[9.567, 5.524, 0.0], [-9.567, 5.524, 0.0], [0.0, 0.0, 45.315]], "sites_fractional": [["Ga", 0.0026, 0.5028, 0.6174], ["Ga", 0.1699, 0.832, 0.6179], ["Ga", 0.0101, 0.0077, 0.6195], ["Ga", 0.1699, 0.3397, 0.6162], ["Ga", 0.3335, 0.6672, 0.6209], ["Ga", 0.3384, 0.1753, 0.618], ["Ga", 0.5118, 0.5108, 0.6182], ["Ga", 0.6774, 0.8379, 0.6206], ["Ga", 0.5022, 0.0039, 0.6218], ["Ga", 0.6706, 0.3376, 0.6204], ["Ga", 0.8459, 0.6748, 0.6207], ["Ga", 0.837, 0.1668, 0.6178], ["N", 0.1713, 0.6675, 0.6037], ["N", 0.3359, 0.0049, 0.6058], ["N", 0.1724, 0.1726, 0.6043], ["N", 0.3418, 0.5062, 0.6052], ["N", 0.5055, 0.836, 0.6079], ["N", 0.5055, 0.3396, 0.6049], ["N", 0.6784, 0.6744, 0.6049], ["N", 0.8406, 0.0021, 0.6049], ["N", 0.6694, 0.1696, 0.606], ["N", 0.8357, 0.5045, 0.6055], ["N", 0.007, 0.8408, 0.6049], ["N", 0.0008, 0.3358, 0.6035], ["Ga", 0.1675, 0.6666, 0.5614], ["Ga", 0.3338, 0.0005, 0.5623], ["Ga", 0.167, 0.1667, 0.5614], ["Ga", 0.3351, 0.5018, 0.562], ["Ga", 0.5008, 0.8338, 0.5634], ["Ga", 0.501, 0.3344, 0.5619], ["Ga", 0.669, 0.6683, 0.5621], ["Ga", 0.8342, 0.9997, 0.562], ["Ga", 0.6665, 0.1671, 0.5626], ["Ga", 0.8331, 0.5008, 0.5623], ["Ga", 0.0003, 0.8341, 0.5621], ["Ga", 0.9996, 0.3336, 0.5611], ["N", 0.0, 0.5, 0.5477], ["N", 0.1667, 0.8333, 0.5477], ["N", 0.0, 0.0, 0.5477], ["N", 0.1667, 0.3333, 0.5477], ["N", 0.3333, 0.6667, 0.5477], ["N", 0.3333, 0.1667, 0.5477], ["N", 0.5, 0.5, 0.5477], ["N", 0.6667, 0.8333, 0.5477], ["N", 0.5, 0.0, 0.5477], ["N", 0.6667, 0.3333, 0.5477], ["N", 0.8333, 0.6667, 0.5477], ["N", 0.8333, 0.1667, 0.5477], ["Ga", 0.0, 0.5, 0.5045], ["Ga", 0.1667, 0.8333, 0.5045], ["Ga", 0.0, 0.0, 0.5045], ["Ga", 0.1667, 0.3333, 0.5045], ["Ga", 0.3333, 0.6667, 0.5045], ["Ga", 0.3333, 0.1667, 0.5045], ["Ga", 0.5, 0.5, 0.5045], ["Ga", 0.6667, 0.8333, 0.5045], ["Ga", 0.5, 0.0, 0.5045], ["Ga", 0.6667, 0.3333, 0.5045], ["Ga", 0.8333, 0.6667, 0.5045], ["Ga", 0.8333, 0.1667, 0.5045], ["N", 0.1667, 0.6667, 0.4904], ["N", 0.3333, 1.0, 0.4904], ["N", 0.1667, 0.1667, 0.4904], ["N", 0.3333, 0.5, 0.4904], ["N", 0.5, 0.8333, 0.4904], ["N", 0.5, 0.3333, 0.4904], ["N", 0.6667, 0.6667, 0.4904], ["N", 0.8333, 1.0, 0.4904], ["N", 0.6667, 0.1667, 0.4904], ["N", 0.8333, 0.5, 0.4904], ["N", 0.0, 0.8333, 0.4904], ["N", 1.0, 0.3333, 0.4904], ["Ga", 0.1667, 0.6667, 0.4472], ["Ga", 0.3333, 1.0, 0.4472], ["Ga", 0.1667, 0.1667, 0.4472], ["Ga", 0.3333, 0.5, 0.4472], ["Ga", 0.5, 0.8333, 0.4472], ["Ga", 0.5, 0.3333, 0.4472], ["Ga", 0.6667, 0.6667, 0.4472], ["Ga", 0.8333, 1.0, 0.4472], ["Ga", 0.6667, 0.1667, 0.4472], ["Ga", 0.8333, 0.5, 0.4472], ["Ga", 0.0, 0.8333, 0.4472], ["Ga", 1.0, 0.3333, 0.4472], ["N", 0.0, 0.5, 0.4331], ["N", 0.1667, 0.8333, 0.4331], ["N", 0.0, 0.0, 0.4331], ["N", 0.1667, 0.3333, 0.4331], ["N", 0.3333, 0.6667, 0.4331], ["N", 0.3333, 0.1667, 0.4331], ["N", 0.5, 0.5, 0.4331], ["N", 0.6667, 0.8333, 0.4331], ["N", 0.5, 0.0, 0.4331], ["N", 0.6667, 0.3333, 0.4331], ["N", 0.8333, 0.6667, 0.4331], ["N", 0.8333, 0.1667, 0.4331], ["Ga", 0.0, 0.5, 0.3899], ["Ga", 0.1667, 0.8333, 0.3899], ["Ga", 0.0, 0.0, 0.3899], ["Ga", 0.1667, 0.3333, 0.3899], ["Ga", 0.3333, 0.6667, 0.3899], ["Ga", 0.3333, 0.1667, 0.3899], ["Ga", 0.5, 0.5, 0.3899], ["Ga", 0.6667, 0.8333, 0.3899], ["Ga", 0.5, 0.0, 0.3899], ["Ga", 0.6667, 0.3333, 0.3899], ["Ga", 0.8333, 0.6667, 0.3899], ["Ga", 0.8333, 0.1667, 0.3899], ["N", 0.1667, 0.6667, 0.3758], ["N", 0.3333, 1.0, 0.3758], ["N", 0.1667, 0.1667, 0.3758], ["N", 0.3333, 0.5, 0.3758], ["N", 0.5, 0.8333, 0.3758], ["N", 0.5, 0.3333, 0.3758], ["N", 0.6667, 0.6667, 0.3758], ["N", 0.8333, 1.0, 0.3758], ["N", 0.6667, 0.1667, 0.3758], ["N", 0.8333, 0.5, 0.3758], ["N", 0.0, 0.8333, 0.3758], ["N", 1.0, 0.3333, 0.3758], ["H", 0.3333, 1.0, 0.3533], ["H", 0.1667, 0.1667, 0.3533], ["H", 0.3333, 0.5, 0.3533], ["H", 0.5, 0.8333, 0.3533], ["H", 0.6667, 0.6667, 0.3533], ["H", 0.6667, 0.1667, 0.3533], ["H", 0.8333, 0.5, 0.3533], ["H", 0.0, 0.8333, 0.3533], ["H", 1.0, 0.3333, 0.3533], ["Ga", 0.9967, 0.4949, 0.0007], ["Ga", 0.1615, 0.8309, 0.9994], ["Ga", 0.9964, 0.9993, 0.0023], ["Ga", 0.1635, 0.3293, 0.0032], ["Ga", 0.3252, 0.659, 0.9998], ["Ga", 0.328, 0.1615, 0.9989], ["Ga", 0.4986, 0.4985, 0.9944], ["Ga", 0.662, 0.8239, 0.0002], ["Ga", 0.4904, 0.989, 0.9976], ["Ga", 0.6623, 0.3292, 0.0006], ["Ga", 0.8314, 0.6628, 0.0007], ["Ga", 0.8266, 0.1613, 0.003], ["N", 0.1613, 0.6641, 0.0144], ["N", 0.3286, 0.9959, 0.0136], ["N", 0.1634, 0.1634, 0.0158], ["N", 0.3347, 0.4978, 0.0131], ["N", 0.4956, 0.8247, 0.0134], ["N", 0.4959, 0.3327, 0.012], ["N", 0.6615, 0.6581, 0.0136], ["N", 0.8264, 0.9937, 0.0151], ["N", 0.6565, 0.1583, 0.0139], ["N", 0.8311, 0.4959, 0.0144], ["N", 0.9978, 0.8324, 0.0141], ["N", 0.9956, 0.328, 0.0157], ["Ga", 0.1661, 0.6667, 0.0573], ["Ga", 0.333, 0.9997, 0.0566], ["Ga", 0.1669, 0.1662, 0.058], ["Ga", 0.3354, 0.5008, 0.0567], ["Ga", 0.4996, 0.8327, 0.0566], ["Ga", 0.499, 0.3341, 0.056], ["Ga", 0.6651, 0.6648, 0.0567], ["Ga", 0.8322, 0.9989, 0.0579], ["Ga", 0.6641, 0.1651, 0.0571], ["Ga", 0.8333, 0.4995, 0.0573], ["Ga", 0.0003, 0.8331, 0.0573], ["Ga", 0.9996, 0.333, 0.0582], ["N", 0.0, 0.5, 0.0714], ["N", 0.1667, 0.8333, 0.0714], ["N", 0.0, 0.0, 0.0714], ["N", 0.1667, 0.3333, 0.0714], ["N", 0.3333, 0.6667, 0.0714], ["N", 0.3333, 0.1667, 0.0714], ["N", 0.5, 0.5, 0.0714], ["N", 0.6667, 0.8333, 0.0714], ["N", 0.5, 0.0, 0.0714], ["N", 0.6667, 0.3333, 0.0714], ["N", 0.8333, 0.6667, 0.0714], ["N", 0.8333, 0.1667, 0.0714], ["Ga", 0.0, 0.5, 0.1146], ["Ga", 0.1667, 0.8333, 0.1146], ["Ga", 0.0, 0.0, 0.1146], ["Ga", 0.1667, 0.3333, 0.1146], ["Ga", 0.3333, 0.6667, 0.1146], ["Ga", 0.3333, 0.1667, 0.1146], ["Ga", 0.5, 0.5, 0.1146], ["Ga", 0.6667, 0.8333, 0.1146], ["Ga", 0.5, 0.0, 0.1146], ["Ga", 0.6667, 0.3333, 0.1146], ["Ga", 0.8333, 0.6667, 0.1146], ["Ga", 0.8333, 0.1667, 0.1146], ["N", 0.1667, 0.6667, 0.1288], ["N", 0.3333, 1.0, 0.1288], ["N", 0.1667, 0.1667, 0.1288], ["N", 0.3333, 0.5, 0.1288], ["N", 0.5, 0.8333, 0.1288], ["N", 0.5, 0.3333, 0.1288], ["N", 0.6667, 0.6667, 0.1288], ["N", 0.8333, 1.0, 0.1288], ["N", 0.6667, 0.1667, 0.1288], ["N", 0.8333, 0.5, 0.1288], ["N", 0.0, 0.8333, 0.1288], ["N", 1.0, 0.3333, 0.1288], ["Ga", 0.1667, 0.6667, 0.1719], ["Ga", 0.3333, 1.0, 0.1719], ["Ga", 0.1667, 0.1667, 0.1719], ["Ga", 0.3333, 0.5, 0.1719], ["Ga", 0.5, 0.8333, 0.1719], ["Ga", 0.5, 0.3333, 0.1719], ["Ga", 0.6667, 0.6667, 0.1719], ["Ga", 0.8333, 1.0, 0.1719], ["Ga", 0.6667, 0.1667, 0.1719], ["Ga", 0.8333, 0.5, 0.1719], ["Ga", 0.0, 0.8333, 0.1719], ["Ga", 1.0, 0.3333, 0.1719], ["N", 0.0, 0.5, 0.1861], ["N", 0.1667, 0.8333, 0.1861], ["N", 0.0, 0.0, 0.1861], ["N", 0.1667, 0.3333, 0.1861], ["N", 0.3333, 0.6667, 0.1861], ["N", 0.3333, 0.1667, 0.1861], ["N", 0.5, 0.5, 0.1861], ["N", 0.6667, 0.8333, 0.1861], ["N", 0.5, 0.0, 0.1861], ["N", 0.6667, 0.3333, 0.1861], ["N", 0.8333, 0.6667, 0.1861], ["N", 0.8333, 0.1667, 0.1861], ["Ga", 0.0, 0.5, 0.2293], ["Ga", 0.1667, 0.8333, 0.2293], ["Ga", 0.0, 0.0, 0.2293], ["Ga", 0.1667, 0.3333, 0.2293], ["Ga", 0.3333, 0.6667, 0.2293], ["Ga", 0.3333, 0.1667, 0.2293], ["Ga", 0.5, 0.5, 0.2293], ["Ga", 0.6667, 0.8333, 0.2293], ["Ga", 0.5, 0.0, 0.2293], ["Ga", 0.6667, 0.3333, 0.2293], ["Ga", 0.8333, 0.6667, 0.2293], ["Ga", 0.8333, 0.1667, 0.2293], ["N", 0.1667, 0.6667, 0.2434], ["N", 0.3333, 1.0, 0.2434], ["N", 0.1667, 0.1667, 0.2434], ["N", 0.3333, 0.5, 0.2434], ["N", 0.5, 0.8333, 0.2434], ["N", 0.5, 0.3333, 0.2434], ["N", 0.6667, 0.6667, 0.2434], ["N", 0.8333, 1.0, 0.2434], ["N", 0.6667, 0.1667, 0.2434], ["N", 0.8333, 0.5, 0.2434], ["N", 0.0, 0.8333, 0.2434], ["N", 1.0, 0.3333, 0.2434], ["H", 0.3333, 1.0, 0.2659], ["H", 0.1667, 0.1667, 0.2659], ["H", 0.3333, 0.5, 0.2659], ["H", 0.5, 0.8333, 0.2659], ["H", 0.6667, 0.6667, 0.2659], ["H", 0.6667, 0.1667, 0.2659], ["H", 0.8333, 0.5, 0.2659], ["H", 0.0, 0.8333, 0.2659], ["H", 1.0, 0.3333, 0.2659], ["Al", 0.9439, 0.8294, 0.7465], ["Ga", 0.3242, 0.5424, 0.6926], ["Al", 0.8302, 0.4889, 0.7688], ["O", 0.6997, 0.5344, 0.9131], ["O", 0.9476, 0.8636, 0.7089], ["O", 0.351, 0.3857, 0.6974], ["O", 0.6667, 0.4915, 0.7034], ["O", 0.3295, 0.2194, 0.7579], ["O", 0.2025, 0.6039, 0.8075], ["O", 0.6012, 0.6336, 0.8265], ["O", 0.8814, 0.2192, 0.8675], ["O", 0.5524, 0.5388, 0.6589], ["O", 0.2326, 0.9754, 0.7016], ["Al", 0.4898, 0.4549, 0.8327], ["Al", 0.7126, 0.6802, 0.6775], ["Al", 0.5598, 0.6889, 0.8636], ["Al", 0.1336, 0.0687, 0.8828], ["O", 0.4294, 0.0819, 0.8701], ["O", 0.9961, 0.489, 0.6581], ["O", 0.2853, 0.8553, 0.8447], ["Ga", 0.7397, 0.0629, 0.8475], ["O", 0.4248, 0.7085, 0.7112], ["Al", 0.3357, 0.7483, 0.8271], ["Ga", 0.9163, 0.3998, 0.887], ["Al", 0.2991, 0.7931, 0.945], ["O", 0.8375, 0.6731, 0.9606], ["O", 0.2687, 0.6296, 0.9596], ["O", 0.8307, 0.057, 0.8122], ["Al", 0.4518, 0.8965, 0.7673], ["O", 0.21, 0.4359, 0.7593], ["O", 0.2876, 0.6359, 0.6605], ["O", 0.2878, 0.5022, 0.9125], ["O", 0.1186, 0.0935, 0.8007], ["O", 0.6413, 0.3397, 0.6604], ["Al", 0.6324, 0.3628, 0.9259], ["Al", 0.7955, 0.0246, 0.7478], ["Ga", 0.3916, 0.0756, 0.6808], ["O", 0.1537, 0.3381, 0.6563], ["O", 0.8672, 0.8083, 0.9157], ["O", 0.6857, 0.326, 0.9604], ["O", 0.366, 0.0837, 0.8042], ["Al", 0.4585, 0.4944, 0.9104], ["O", 0.168, 0.3273, 0.962], ["O", 0.8117, 0.1456, 0.9614], ["O", 0.2816, 0.7565, 0.7564], ["O", 0.4836, 0.0081, 0.6614], ["Al", 0.659, 0.5746, 0.7364], ["O", 0.1485, 0.8058, 0.9573], ["O", 0.7245, 0.8399, 0.6608], ["O", 0.5157, 0.5056, 0.7584], ["O", 0.7534, 0.9851, 0.7104], ["Al", 0.8313, 0.5991, 0.886], ["Ga", 0.7821, 0.6605, 0.823], ["O", 0.1258, 0.9048, 0.7583], ["O", 0.8298, 0.6404, 0.7526], ["O", 0.9246, 0.8045, 0.8058], ["O", 0.8785, 0.9363, 0.7619], ["O", 0.4128, 0.0144, 0.7481], ["O", 0.4442, 0.933, 0.9596], ["O", 0.0403, 0.0335, 0.6616], ["O", 0.2607, 0.1948, 0.8579], ["O", 0.668, 0.71, 0.7143], ["Al", 0.8251, 0.8799, 0.8841], ["O", 0.106, 0.5126, 0.8686], ["O", 0.1016, 0.7194, 0.7092], ["O", 0.8242, 0.0178, 0.9101], ["O", 0.1366, 0.4892, 0.7041], ["O", 0.5555, 0.3417, 0.8425], ["Ga", 0.4922, 0.2126, 0.7472], ["Al", 0.2735, 0.614, 0.8867], ["Al", 0.1799, 0.5796, 0.7676], ["Ga", 0.7162, 0.3489, 0.6988], ["O", 0.7001, 0.8298, 0.9597], ["O", 0.2937, 0.1553, 0.96], ["Al", 0.5037, 0.3775, 0.68], ["Ga", 0.9898, 0.3287, 0.6756], ["Ga", 0.1836, 0.221, 0.681], ["O", 0.4609, 0.8904, 0.8063], ["O", 0.0847, 0.3015, 0.8198], ["O", 0.3942, 0.6856, 0.8567], ["Al", 0.2007, 0.2363, 0.8247], ["O", 0.9784, 0.6241, 0.9058], ["O", 0.8109, 0.7163, 0.8631], ["O", 0.35, 0.3737, 0.8077], ["O", 0.5278, 0.5292, 0.9523], ["O", 0.1419, 0.7867, 0.657], ["O", 0.0328, 0.2084, 0.7053], ["Al", 0.051, 0.8293, 0.6849], ["O", 0.9952, 0.4915, 0.7609], ["O", 0.7673, 0.4972, 0.8057], ["Al", 0.5961, 0.8196, 0.7178], ["Ga", 0.9272, 0.9648, 0.8023], ["O", 0.8685, 0.7001, 0.6616], ["Al", 0.2367, 0.059, 0.7797], ["Al", 0.2274, 0.8637, 0.7325], ["O", 0.154, 0.9378, 0.8984], ["Al", 0.1569, 0.1715, 0.9477], ["O", 0.449, 0.4852, 0.8688], ["Al", 0.7004, 0.6822, 0.9368], ["Al", 0.8242, 0.9981, 0.9478], ["Al", 0.4367, 0.2449, 0.8719], ["Al", 0.1493, 0.4548, 0.9422], ["O", 0.9956, 0.3308, 0.9168], ["O", 0.8872, 0.3544, 0.815], ["O", 0.6375, 0.1476, 0.833], ["O", 0.6865, 0.8814, 0.8608], ["O", 0.1218, 0.1771, 0.9099], ["Al", 0.4418, 0.03, 0.8303], ["O", 0.5082, 0.2295, 0.7058], ["O", 0.8586, 0.157, 0.658], ["Ga", 0.991, 0.7541, 0.9334], ["O", 0.9923, 0.034, 0.9616], ["Ga", 0.8733, 0.0137, 0.6796], ["Ga", 0.2847, 0.9059, 0.8831], ["Ga", 0.0704, 0.4574, 0.8304], ["Al", 0.8359, 0.3047, 0.9447], ["Al", 0.9644, 0.1718, 0.8954], ["O", 0.5859, 0.6837, 0.9036], ["O", 0.8242, 0.4636, 0.8619], ["O", 0.6804, 0.3413, 0.7526], ["Al", 0.1365, 0.635, 0.6785], ["O", 0.8613, 0.3226, 0.7067], ["O", 0.9744, 0.0272, 0.8667], ["Al", 0.9235, 0.23, 0.7991], ["O", 0.3457, 0.2069, 0.6605], ["O", 0.6069, 0.908, 0.7536], ["O", 0.9904, 0.4499, 0.961], ["O", 0.8998, 0.1999, 0.7609], ["O", 0.7529, 0.3113, 0.9111], ["Ga", 0.0152, 0.3499, 0.7334], ["Al", 0.7252, 0.3505, 0.8317], ["O", 0.4665, 0.3155, 0.9081], ["O", 0.2948, 0.7686, 0.9057], ["Al", 0.346, 0.3901, 0.7669]]}, "definitions": "The barrier for holes is the channel's valence edge less the insulator's, and that for electrons is the insulator's conduction edge less the channel's. By our own rule, the glass's valence edge passes over one filled level for every 20 anions, which in oxides usually puts it 0.2 to 0.7 eV under the highest, and with nitrogen can put it further. Its conduction edge passes over up to as many empty levels that are spread over fewer than ten atoms.", "run_times": ["r²SCAN and HSE06 on the channel's crystal (4 atoms): 11 s on 16 vCPUs (Intel Xeon).", "melt, quench and vibrations of the glass with PET-MAD, 6 runs (125 atoms): 1,809 to 3,033 s each on 4 vCPUs (AMD EPYC, Intel Xeon).", "r²SCAN relaxation of the glass in the DFT code, 6 runs (125 atoms): 130 to 569 s each on 16 vCPUs (AMD EPYC).", "levels of the glass in the DFT code, once with HSE06 and twice with dielectric-dependent PBE0, 6 runs (125 atoms): 205 to 572 s each on 16 vCPUs (AMD EPYC, Intel Xeon).", "melt and quench of the insulator on the channel with PET-MAD, 10 runs (302 atoms): 811 to 1,834 s each on 16 vCPUs (AMD EPYC, Intel Xeon).", "r²SCAN relaxation of the stack in the DFT code, 10 runs (392 atoms): 321 to 661 s each on 16 vCPUs (AMD EPYC, Intel Xeon)."]}